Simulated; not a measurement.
{"material": "amorphous Zr₅₃Si₄₇ oxide", "nominal_atomic_percent": {"O": 66.67, "Si": 15.67, "Zr": 17.67}, "how_its_cells_were_made": "The learned potential PET-MAD-S 1.6 cooled 6 melts of about 102 atoms (starting temperature 4000 to 4300 K) at 88 to 95 K/ps, with its pressure corrected to DFT's, to 45% of their starting temperature, and then to 300 K in a few ps. VASP, in r²SCAN+rVV10 without spin, then relaxed each glass's atoms and volume at 0 K. Springs kept the hot anions from pairing. So fast a quench leaves more disorder than a real glass has, and the composition may really crystallise or unmix.", "cells": 6, "density": {"method": "The volume that VASP's r²SCAN+rVV10 gave after the learned potential's quench.", "known_error": "It was 4% from the measured density (root mean square) in 45 oxide glasses and dense films.", "g_per_cm3": 3.81}, "thermal_conductivity": {"method": "Calculated by the harmonic theory of Allen and Feldman, in r²SCAN+rVV10 without spin, by our plane-wave PAW DFT code. That relaxed each cell's atoms again at its volume, to 0.003 eV/Å, and found its force constants by perturbation theory, at 500 eV and Γ. They were interpolated to 4×4×4 wavevectors, with the long-ranged forces of the Born charges. A mode's diffusivity sums its couplings to the others by the heat flux, and we gave that sum's delta function a Gaussian's standard deviation of 1.2 to 1.3 meV, which is four spacings of the lower half of the modes. The modes have Bose–Einstein statistics, and the structure is frozen at every temperature. Anharmonicity, the long free paths of sound waves, any electrons' heat and a film's interfaces are left out.", "known_error": "It usually reads low, and it failed its check on films. For about 55 bulk oxide glasses at room temperature, it gave a median 0.8 of the measured value, and 0.65 to 1.1 for eight in ten. About a quarter of those were measured as diffusivities, which we multiplied by our own heat capacities. For 19 oxide and nitride films the median was 0.8 too, but that range was 0.5 to 1.6, and it predicted the changes between one laboratory's films no better than assuming none. In–Zn and In–Ga–Zn oxides read 0.45 to 0.75, and no oxide of Hf or Zr could be checked. Other temperatures are nearly unchecked, and the cold values can be much lower still, as Si₃N₄'s was at 100 K.", "numerical_tests": "In tests on three to fourteen oxide cells each, other k-points, a higher cutoff or HSE06 moved the value at 300 K by under 2%. Twice the atoms moved Al₂O₃'s by 2%, and SiO₂'s by −1 ± 8%. VASP's force constants, with our own sum, agreed within 3% in two cells.", "cautions": ["Some of these results are doubtful; see the notes after them."], "at_300_k_w_per_m_k": 0.764, "its_standard_error_over_the_cells": 0.03, "by_cell_at_300_k_w_per_m_k": {"1": 0.76, "2": 0.851, "3": 0.7, "4": 0.711, "5": 0.732, "6": 0.831}, "thermal_diffusivity_at_300_k_mm2_per_s": 0.37, "by_temperature_w_per_m_k": {"100 K": 0.397, "150 K": 0.54, "200 K": 0.64, "250 K": 0.711, "300 K": 0.764, "400 K": 0.835, "500 K": 0.878, "600 K": 0.905}, "notes_on_the_results": {"cautions": ["In cell 5, some interpolated modes away from Γ are imaginary, and are left out."]}}, "minimum_thermal_conductivity": {"method": "Cahill and Pohl's formula, for comparison, with the speeds of sound from Voigt's averages of VASP's r²SCAN+rVV10 elastic constants. For those a learned potential proposed how the ions follow a strain.", "known_error": "For about 75 oxides and nitrides, the value at 300 K was a median 1.0 times the measured one, and 0.7 to 1.6 for eight in ten. Such cells' Young's moduli average about a fifth under the measured ones, so the speeds are probably a tenth low.", "longitudinal_and_transverse_speeds_km_per_s": [5.32, 2.98], "at_300_k_w_per_m_k": 0.98, "at_high_temperature_w_per_m_k": 1.1}, "thermodynamics": {"method": "Our harmonic sums over the same r²SCAN+rVV10 modes of our DFT code, at constant volume.", "known_error": "They weren't checked against measurements. They leave out anharmonicity, expansion, the glass transition and the configurational entropy.", "heat_capacity_j_per_g_k": {"100 K": 0.208, "150 K": 0.322, "200 K": 0.413, "250 K": 0.486, "300 K": 0.542, "400 K": 0.622, "500 K": 0.672, "600 K": 0.705}, "vibrational_entropy_at_300_k_j_per_k_and_mole_of_atoms": 16.8, "zero_point_energy_mev_per_atom": 85.0}, "vibrations": {"method": "Our sums over the same harmonic r²SCAN+rVV10 modes and Allen–Feldman diffusivities of our DFT code, with the cells pooled. A participation ratio is 1 where all atoms share a mode's energy equally.", "known_error": "They weren't checked against measurements. In four cells of various glasses, VASP's wavenumbers agreed within about 5 cm⁻¹ (root mean square). So small a cell describes the lowest band poorly, and overstates a localised mode's participation ratio.", "columns": ["per cent of the modes", "their mean diffusivity in mm²/s", "per cent of the conductivity at 300 K", "their mean participation ratio at Γ", "per cent of the infrared intensity at Γ, by the Born charges of every cell"], "by_wavenumber_per_cm": {"0 to 100": [6.7, 0.752, 19.8, 0.33, 0.5], "100 to 200": [15.4, 0.497, 29.3, 0.39, 2.9], "200 to 300": [15.7, 0.363, 20.3, 0.42, 7.5], "300 to 400": [13.1, 0.264, 11.0, 0.39, 12.0], "400 to 500": [11.9, 0.242, 8.0, 0.35, 14.3], "500 to 600": [10.1, 0.255, 5.9, 0.31, 11.7], "600 to 700": [5.9, 0.213, 2.4, 0.22, 6.1], "700 to 800": [4.0, 0.129, 0.8, 0.14, 5.6], "800 to 900": [4.4, 0.122, 0.6, 0.11, 9.8], "900 to 1000": [6.2, 0.183, 1.0, 0.14, 15.4], "1000 to 1100": [4.5, 0.234, 0.7, 0.13, 10.3], "1100 to 1200": [1.9, 0.203, 0.2, 0.06, 3.6], "1200 to 1300": [0.1, 0.086, 0.0, 0.02, 0.3]}}, "dielectric_response": {"method": "Perturbation theory in r²SCAN+rVV10 by our DFT code, on a shifted 2×2×2 mesh, with the ions' part from the harmonic modes at Γ. One soft mode can dominate that part in a cell, so these are medians over every cell.", "known_error": "These weren't themselves checked against measurements. In 356 oxide cells both constants were a median 2% above those of a method in VASP, whose static constant erred by about 25% against measured oxides. That one was 1.6 to 1.8 times too high for five of nine films with much La or Zr, and only 0.4 to 0.6 of the four highest measured constants, those of Nb₂O₅, SrTa₂O₆, LaLuO₃ and a bismuth borate.", "electronic_dielectric_constant": 3.29, "static_dielectric_constant": 11.8, "mean_born_charges_e": {"O": -2.09, "Si": 3.51, "Zr": 4.77}}, "run_times": ["r²SCAN+rVV10 relaxation, perturbation theory with a field and Allen–Feldman sums in our DFT code, 6 runs (102 atoms): 431 to 661 s each on 16 vCPUs (AMD EPYC)."]}